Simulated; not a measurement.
{"formula": "Zr3ZnN", "space_group": "Cmcm", "property": "Bader charges", "method": {"name": "r²SCAN, with Bader's analysis of the density", "program": "our DFT code", "known_error": "In our tests on over 100 crystals, our DFT code's and VASP's mean charges of an element differed by 0.01 e in the median, and by about 0.3 e at most, in perchlorates, where our DFT code's match a calculation with all the electrons."}, "notes": ["Sites are numbered by element in the order of the structure's list, and are given only where an element's atoms differ by 0.05 e or more.", "A Bader charge is not an oxidation state: in a salt it's usually smaller, and in an alloy it also counts how the atoms share the space.", "Our own script averages the atoms' charges, and gives any maximum of the density on a bond between two like atoms of a non-metal or metalloid to those atoms.", "Electrons between the atoms, as in an electride, count as an atom's unless the density has a maximum there."], "values": {"mean_charges_e": {"Zr": 1.22, "Zn": -1.66, "N": -1.99}, "charges_of_unlike_sites_e": {"Zr1": 1.1, "Zr2": 1.27}, "mean_basin_volumes_Å3": {"Zr": 16.5, "Zn": 23.6, "N": 12.5}}, "structure": {"cell": {"a": 3.352, "b": 11.491, "c": 8.885}, "sites": [["Zr", "4c", 0, 0.0499, 0.25], ["Zr", "8f", 0, 0.374, 0.0489], ["Zn", "4c", 0, 0.7442, 0.25], ["N", "4a", 0, 0, 0]], "relaxed_in": "r²SCAN", "starting_structure": "a calculated one from the Materials Project"}, "ground_state": {"method": "r²SCAN", "program": "our DFT code", "energy_above_hull_meV_per_atom": 0, "magnetic_order": "none"}, "run_times": {"this_property": ["Our DFT code, r²SCAN single point with Bader charges (10 atoms, 576 k-points): 40 s on 4 vCPUs (Intel Xeon)."]}}